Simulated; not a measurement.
{"formula": "CsPdF3", "space_group": "Pm-3m", "property": "band gap", "method": {"name": "HSE06, without phonons or spin–orbit coupling", "program": "dft", "known_error": "In our one test on a magnet of a 4d or 5d metal HSE06's gap was about 2 eV wider than the measured one, and in 44 magnetic insulators of 3d metals it missed by 0.7 eV on average."}, "notes": ["Whether the gap is direct is judged in the zone of the magnetic cell, which is twice as large as the crystal's primitive cell and folds its bands.", "Excitations within a partly filled d shell can absorb light far below this gap.", "The remaining notes are on the crystal's structure and ground state.", "r²SCAN can choose the wrong magnetic order, or give one to a crystal that really has none."], "structure": {"cell": {"a": 4.37}, "sites": [["Cs", "1a", 0, 0, 0], ["Pd", "1b", 0.5, 0.5, 0.5], ["F", "3c", 0, 0.5, 0.5]], "relaxed_in": "r²SCAN", "starting_structure": "a calculated one from the Open Quantum Materials Database"}, "values": {"band_gap_eV": 3.63, "gap_type": "indirect", "least_direct_gap_eV": 4.0}, "ground_state": {"method": "r²SCAN", "program": "dft", "energy_above_hull_meV_per_atom": 0, "band_gap_eV": 1.9, "magnetic_order": "antiferromagnetic"}, "run_times": {"this_property": ["HSE06 single point (10 atoms, 4×4×4 k-mesh, spin-polarised): 12 s on 16 vCPUs (AMD EPYC)."]}}